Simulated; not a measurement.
{"formula": "LiTl2AlF6", "space_group": "Fm-3m", "property": "spin–orbit splittings at the band edges", "method": {"name": "r²SCAN with spin–orbit coupling", "program": "dft", "known_error": "In our tests on 11 semiconductors with no atom heavier than tellurium, r²SCAN's split-off energies were typically 5% under the measured ones (in Carrier and Wei, arXiv:cond-mat/0403409), while its gaps are usually too narrow, and its spin splittings have had only one test against measurement (Sakano et al., arXiv:1205.3005)."}, "notes": ["The bands, and so the gap, were made self-consistent with spin–orbit coupling, with no atom moved.", "The crystal has an inversion, which with time reversal keeps every level twofold, so no band's spins are split.", "The remaining notes are on the crystal's structure and ground state.", "Without spin–orbit coupling, the gap in r²SCAN of a halide of Tl or Pb is typically about 10% too narrow.", "With spin–orbit coupling a gap in r²SCAN is usually too narrow, so it needn't be nearer the real one than the gap without."], "caution": "The crystal's structure or ground state is in some doubt; see the notes after the results.", "structure": {"cell": {"a": 8.141}, "sites": [["Li", "4a", 0, 0, 0], ["Tl", "8c", 0.25, 0.25, 0.25], ["Al", "4b", 0.5, 0.5, 0.5], ["F", "24e", 0.2745, 0, 0]], "relaxed_in": "r²SCAN", "starting_structure": "a calculated one from the Alexandria database"}, "values": {"r²SCAN_gap_without_the_coupling_eV": 4.87, "r²SCAN_gap_with_the_coupling_eV": 4.62, "valence_top_at": "X", "conduction_bottom_at": "X", "valence_spin_splitting_meV": 0, "valence_spin_splitting_coefficient_α_eV_Å": 0, "conduction_spin_splitting_meV": 0, "conduction_spin_splitting_coefficient_α_eV_Å": 0}, "ground_state": {"method": "r²SCAN", "program": "dft", "energy_above_hull_meV_per_atom": 21, "magnetic_order": "none"}, "notes_on_the_results": {"notes": ["Without the coupling, neither edge is a threefold level that lies clear of the other bands, so no split-off energy is given.", "The remaining notes are on the crystal's structure and ground state.", "The crystal lies 21 meV per atom above another structure of this formula, one from our own calculations in space group R-3m."]}, "run_times": {"this_property": ["r²SCAN+SOC single point with band energies (10 atoms, 4×4×4 k-mesh, with a search for the band edges over many further k-points): 6 s on 16 vCPUs (Intel Xeon)."]}}